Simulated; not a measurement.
{"formula": "Mg2Ir2AgZn5", "space_group": "P4/mbm", "property": "Bader charges", "method": {"name": "r²SCAN, with Bader's analysis of the density", "program": "our DFT code", "known_error": "In our tests on over 100 crystals, our DFT code's and VASP's mean charges of an element differed by 0.01 e in the median, and by about 0.3 e at most, in perchlorates, where our DFT code's match a calculation with all the electrons."}, "notes": ["Sites are numbered by element in the order of the structure's list, and are given only where an element's atoms differ by 0.05 e or more.", "A Bader charge is not an oxidation state: in a salt it's usually smaller, and in an alloy it also counts how the atoms share the space.", "Our own script averages the atoms' charges, and gives any maximum of the density on a bond between two like atoms of a non-metal or metalloid to those atoms.", "Electrons between the atoms, as in an electride, count as an atom's unless the density has a maximum there.", "The values leave out spin–orbit coupling."], "values": {"mean_charges_e": {"Mg": 1.59, "Ir": -1.81, "Ag": -0.22, "Zn": 0.13}, "charges_of_unlike_sites_e": {"Zn1": 0.19, "Zn2": 0.12}, "mean_basin_volumes_Å3": {"Mg": 6.2, "Ir": 26.2, "Ag": 19.8, "Zn": 15.3}}, "structure": {"cell": {"a": 8.975, "c": 3.992}, "sites": [["Mg", "4g", 0.1702, 0.6702, 0], ["Ir", "4g", 0.3755, 0.8755, 0], ["Ag", "2a", 0, 0, 0], ["Zn", "2c", 0, 0.5, 0.5], ["Zn", "8j", 0.0736, 0.2034, 0.5]], "relaxed_in": "r²SCAN", "starting_structure": "a calculated one from the Alexandria database"}, "ground_state": {"method": "r²SCAN", "program": "our DFT code", "energy_above_hull_meV_per_atom": 90, "magnetic_order": "none"}, "run_times": {"this_property": ["Our DFT code, r²SCAN single point with Bader charges (20 atoms, 256 k-points): 41 s on 16 vCPUs (Intel Xeon)."]}}